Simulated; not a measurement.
{"formula": "Ag2SbTeS4", "space_group": "C2/c", "property": "orbital make-up of the electronic states", "method": {"name": "r²SCAN, with Löwdin's projections of the states", "program": "our DFT code", "known_error": "In our tests on 61 crystals, our DFT code and VASP agreed within 0.05 eV on a centre and 1 point on a share nine times in ten, but another choice of orbitals often changes a share by 10 to 60% of itself, and typically moves a centre by 0.1 eV, or by 0.3 for an early metal's d and 0.7 for a metal's p."}, "notes": ["Our DFT code projects the states on free atoms' orbitals, made orthogonal by Löwdin's method, and our own script averages over energy, so counts and shares are approximate.", "A shell's centre is the mean energy of the middle 80% of its filled states, over all its element's atoms, and its marks are the means around their 10% and 90% points. Its count includes its share of the bonds, so a formally empty shell has one too.", "Energies are from the Fermi level, and states are counted down to −12 eV, or −17 for Sb 5s, Sb 5p, Te 5s, Te 5p and S 3p. A shell may have gaps between its marks, so its centre is a mean and needn't be a level. Weight in a distant band can pull a mark far out, and the centre too.", "Densities of states are of both spins, and are converged to about 5%, except beside narrow peaks and in dips. Those at the Fermi level are averaged over about 0.1 eV, so beside a steep edge they take in its tail.", "The rest of the states lies in shells that aren't named, such as most elements' outer s, or in no orbital, as between the atoms. Most metals' empty p shells aren't projected on, so their neighbours' counts and shares take in part of that weight.", "These states are calculated without spin–orbit coupling, which would split Sb 5p and Te 5p."], "structure": {"cell": {"a": 11.023, "b": 10.783, "c": 7.893, "beta": 131.93}, "sites": [["Ag", "4a", 0, 0, 0], ["Ag", "4c", 0.25, 0.25, 0], ["Sb", "4b", 0, 0.5, 0], ["Te", "4d", 0.25, 0.25, 0.5], ["S", "8f", 0.0444, 0.2456, 0.5684], ["S", "8f", 0.2384, 0.4969, 0.4721]], "relaxed_in": "r²SCAN", "starting_structure": "a calculated one from the Alexandria database"}, "values": {"filled_shells": {"Ag 4d": {"electrons_per_atom": 9.8, "centre_eV": -3.8, "lower_mark_eV": -5.0, "upper_mark_eV": -2.4}, "Sb 5s": {"electrons_per_atom": 1.9, "centre_eV": -8.74, "lower_mark_eV": -13.3, "upper_mark_eV": -1.6}, "Sb 5p": {"electrons_per_atom": 2.3, "centre_eV": null, "lower_mark_eV": null, "upper_mark_eV": -2.1}, "Te 5s": {"electrons_per_atom": 2.0, "centre_eV": -11.11, "lower_mark_eV": -14.8, "upper_mark_eV": -3.5}, "Te 5p": {"electrons_per_atom": 3.5, "centre_eV": null, "lower_mark_eV": null, "upper_mark_eV": -0.4}, "S 3p": {"electrons_per_atom": 4.7, "centre_eV": -3.54, "lower_mark_eV": -6.4, "upper_mark_eV": -1.0}}, "states_at_the_fermi_level_per_eV_per_atom": 0.37, "mean_states_per_eV_per_atom_in_ranges_from_the_fermi_level": {"−1.5 to 0 eV": 0.46, "−0.3 to 0 eV": 0.4, "0 to 0.3 eV": 0.3, "0 to 1.5 eV": 0.18}, "shares_at_the_fermi_level_percent": {"S 3p": 46, "Te 5p": 33, "Ag 4d": 8, "Sb 5s": 4, "Sb 5p": 2, "Te 5s": 1, "the rest": 8}, "states_at_the_fermi_level_per_eV_per_atom_of_its_element": {"Ag 4d": 0.11, "Sb 5s": 0.11, "Sb 5p": 0.057, "Te 5s": 0.024, "Te 5p": 0.98, "S 3p": 0.34}}, "ground_state": {"method": "r²SCAN", "program": "our DFT code", "energy_above_hull_meV_per_atom": 116, "magnetic_order": "none"}, "notes_on_the_results": {"notes": ["Part of Sb 5p lies far down, among the s bands, which pull its lower mark down to −12.8 eV, and can pull its centre too, which comes out at −5.22 eV, so neither is given as a value.", "Part of Te 5p lies far down, among the s bands, which pull its lower mark down to −9.4 eV, and can pull its centre too, which comes out at −3.72 eV, so neither is given as a value.", "Within 1.5 eV of the Fermi level the density of states, per eV and atom and averaged over about 0.1 eV, is highest (0.62) at −1.05 eV. Within 1.5 eV of the Fermi level it is lowest (0.009) at +0.70 eV."]}, "run_times": {"this_property": ["Our DFT code, r²SCAN single point with density of states (16 atoms, 6×6×6 k-mesh, 1,100-point k-mesh for the density of states): 64 s on 16 vCPUs (AMD EPYC)."]}}